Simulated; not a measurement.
{"formula": "Ba2InSbSe5", "space_group": "Cmc2_1", "property": "point defect", "of": {"defect": "interstitial H"}, "method": {"name": "r²SCAN+rVV10 supercell at one k-point, searched from several starting structures in PBEsol, corrected for its size, and set against HSE06's band edges", "program": "VASP 6.6.1, with our DFT code for the band edges and the permittivity, and pydefect 0.10.1 for the correction", "known_error": "Hydrogen's levels were 0.07 eV from measured ones on average in eight semiconductors; formation energies were 0.5 eV off for Schottky and Frenkel pairs, nearly all in halides, and a like calculation of neutral oxygen vacancies was 0.8 eV off."}, "notes": ["H₂ is taken as no richer than at 1000 K and 1 bar, and all else is at 0 K.", "Only its likeliest places were calculated, so a lower one may have been missed. Only the nearest neighbours are listed, so longer bonds may be left out.", "The remaining notes are on the crystal's structure and ground state.", "Without spin–orbit coupling, a narrow gap in r²SCAN+rVV10 of a compound of Sb, Te, Hg or Tl can be too wide as well as too narrow."], "caution": "Some of these results are doubtful; see the notes after them.", "structure": {"cell": {"a": 4.304, "b": 19.022, "c": 13.157}, "sites": [["Ba", "4a", 0, 0.1134, 0], ["Ba", "4a", 0, 0.1297, 0.3788], ["In", "4a", 0, 0.4393, 0.2418], ["Sb", "4a", 0, 0.218, 0.6658], ["Se", "4a", 0, 0.0439, 0.6306], ["Se", "4a", 0, 0.2836, 0.0252], ["Se", "4a", 0, 0.3104, 0.3213], ["Se", "4a", 0, 0.3545, 0.687], ["Se", "4a", 0, 0.4963, 0.9121]], "relaxed_in": "r²SCAN+rVV10", "starting_structure": "a measured one from the Crystallography Open Database"}, "values": {"host_band_gap_eV": 1.48, "stable_charges": [1, -1], "transition_levels": [{"charges": "+1/-1", "above_valence_band_eV": 1.02, "below_conduction_band_eV": 0.46}], "formation_energy_with_fermi_level_at_valence_band_top_eV": {"+1": 0.49, "-1": 2.54}, "formation_energy_with_fermi_level_in_mid_gap_eV": 1.23, "growth_for_these_energies": {"favours_the_defect": "most", "chemical_potentials_from_elements_at_0_K_eV": {"H": -0.71}, "in_equilibrium_with": ["H₂ gas at 1000 K and 1 bar"]}}, "ground_state": {"method": "r²SCAN+rVV10", "program": "our DFT code", "energy_above_hull_meV_per_atom": 0, "magnetic_order": "none"}, "notes_on_the_results": {"notes": ["By its imaginary polar vibration the perfect crystal would distort at 0 K, and these numbers are for the undistorted form.", "Charges from +1 to −1 were calculated, in a supercell of 54 atoms whose images lie 11.5 Å apart. There, at one mean-value k-point, away from Γ, VASP relaxed eleven defect structures with PBEsol, and then, with r²SCAN+rVV10, the best at each charge that the defect held. A relaxation stops, often at its first step in the second functional, once it is predicted to gain under 4 meV more in the first or 8 meV in the second, and that gain is counted. One that runs out of steps may have up to 50 meV left. The size correction (after Kumagai and Oba) uses a static permittivity taken as 15 to over 200 by axis. In our DFT code's perturbation theory with r²SCAN a polar vibration is imaginary, at 38i cm⁻¹, so the crystal has no static permittivity of its own, and that vibration is taken as real and very soft.", "Aligned by the mean electrostatic potential, HSE06's valence-band top lies 0.19 eV below r²SCAN+rVV10's, and its conduction-band bottom 0.18 eV above r²SCAN+rVV10's, whose gap is 1.10 eV with the supercell's settings. These values leave out spin–orbit coupling, which narrows the ground state's gap by 0.03 eV. Unless it is said below, a deep level stays put while those edges move, so its depth changes by that edge's shift.", "The level (+1/−1) takes more than one electron at once (negative U), and there the charge 0 lies 0.43 eV higher with its electron self-trapped (and its self-interaction taken out).", "At a charge of +1, it has 1 Se at 1.49 Å. At a charge of −1, it has 1 Sb at 1.79 Å.", "These further numbers aren't settled. The distortion that traps the electron costs 0.73 eV, so that its light would peak at 0.73 eV.", "With the Fermi level at the valence-band top, the formation energy is 1.94 eV at a charge of 0. By these runs that charge is never stable."]}, "run_times": {"this_property": ["Our DFT code, r²SCAN single point, 2 runs (18 atoms): 50 s (20 k-points) and 2.4 min (80 k-points) on 4 vCPUs (Intel Xeon).", "Our DFT code, r²SCAN single point with band energies, 2 runs (18 atoms, 20 k-points): 12 s (bands at 21 k-points) and 18 s (bands at 49 k-points) on 16 vCPUs (AMD EPYC).", "Our DFT code, r²SCAN single point with band energies (18 atoms, 20 k-points, bands at 17 k-points): 2.0 min on 4 vCPUs (Intel Xeon).", "Our DFT code, HSE06 single point with band energies (18 atoms, 40 k-points, bands at 2 k-points): 6.8 min on 32 vCPUs (AMD EPYC).", "Our DFT code, r²SCAN single point with band energies (18 atoms, 60 k-points, bands at 4 k-points): 43 s on 4 vCPUs (AMD EPYC).", "Our DFT code, r²SCAN DFPT Γ-point phonons, permittivity and Born charges with their ground state (18 atoms, 40 k-points, further k-points of its own for the field's response): 3.2 min on 16 vCPUs (AMD EPYC).", "Our DFT code, r²SCAN DFPT Γ-point phonons with their ground state (18 atoms, 120 k-points): 3.2 min on 16 vCPUs (AMD EPYC).", "pydefect, finite-size charge corrections, 14 runs: 2 to 4 s each on 4 vCPUs (Intel Xeon), summing to 43 s.", "Its runs, timed or not, include those on the perfect crystal, and any on an element, but not those behind its hull of competing phases."]}}